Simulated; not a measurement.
{"formula": "Zr6RuSe2", "space_group": "P-62m", "property": "Bader charges", "method": {"name": "r²SCAN, with Bader's analysis of the density", "program": "our DFT code", "known_error": "In our tests on over 100 crystals, our DFT code's and VASP's mean charges of an element differed by 0.01 e in the median, and by about 0.3 e at most, in perchlorates, where our DFT code's match a calculation with all the electrons."}, "notes": ["Sites are numbered by element in the order of the structure's list, and are given only where an element's atoms differ by 0.05 e or more.", "A Bader charge is not an oxidation state: in a salt it's usually smaller, and in an alloy it also counts how the atoms share the space.", "Our own script averages the atoms' charges, and gives any maximum of the density on a bond between two like atoms of a non-metal or metalloid to those atoms.", "Electrons between the atoms, as in an electride, count as an atom's unless the density has a maximum there."], "values": {"mean_charges_e": {"Zr": 0.93, "Ru": -2.32, "Se": -1.62}, "charges_of_unlike_sites_e": {"Zr1": 0.87, "Zr2": 0.98}, "mean_basin_volumes_Å3": {"Zr": 17.5, "Ru": 25.2, "Se": 24.4}}, "structure": {"cell": {"a": 7.613, "c": 3.57}, "sites": [["Zr", "3f", 0.4152, 0, 0], ["Zr", "3g", 0.7457, 0, 0.5], ["Ru", "1a", 0, 0, 0], ["Se", "2d", "1/3", "2/3", 0.5]], "relaxed_in": "r²SCAN", "starting_structure": "a calculated one from the Alexandria database"}, "ground_state": {"method": "r²SCAN", "program": "our DFT code", "energy_above_hull_meV_per_atom": 64, "magnetic_order": "none"}, "run_times": {"this_property": ["Our DFT code, r²SCAN single point with Bader charges (9 atoms, 686 k-points): 38 s on 4 vCPUs (AMD EPYC)."]}}